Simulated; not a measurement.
{"step": "Ru(dmpd)2* → Ru(CH3C(CH2)CHC(CH2)CH2)(dmpd)* + H*", "covered_by": "NH*, 10 in the cell, or 5.9 a nm²", "abbreviations": {"dmpd": "2,4-dimethylpentadienyl, C7H11"}, "face": "Ru(10-15)", "about": "Part of a network of reactions for the thermal atomic layer deposition of Ru on itself. The slab was cut from the crystal at rev-vdW-DF2's lattice (a = 2.711, c = 4.276 Å), and is 7.2 Å thick, with its lowest 50% of atoms held. It has narrow (0001) terraces, between steps of both close-packed sorts. In rev-vdW-DF2's tests of this slab with Cl, CO and an adatom, a finer k-mesh than the energies' moved an energy of adsorption by up to 0.01 eV (0.6%), a wider cell (where the site was the same) by 0.01 eV (0.6%), and more held layers by 0.13 eV (7.0%), where the percentages are of those energies' mean size.", "method": "Plane-wave PAW DFT in our DFT code. rev-vdW-DF2 made the structures and vibrations, from starts that learned potentials proposed, and r²SCAN+rVV10, optB88-vdW and RPBE are single points on those structures. optB88-vdW is close kin to rev-vdW-DF2, so their agreement shows little. RPBE has no dispersion, so it binds large fragments too weakly, to the slab and to each other. A star marks what is adsorbed. Energies are electronic, with no zero-point energy unless they say so. PET-MAD ran with D3 dispersion. The slab is Ru100, with its lowest 50 atoms held, in a cell of 1.69 nm² by 25 Å, with a dipole correction. Its k-mesh is 2×2 shifted for structures and 2×2 shifted for energies, which are extrapolated from a Gaussian smearing of 0.2 eV. Each energy had a search for lower electronic states. rev-vdW-DF2's also tested for a magnet, and the other methods have spin only where it found one. In a bond or a structure the slab's atoms are marked (s) and the layer's (l), and z is from the slab's highest atom under the layer alone. Atoms count as bonded within 1.22 times the sum of their covalent radii plus 0.1 Å, and hollows of different stacking aren't told apart. Wavenumbers are with the slab held still, so by the reduced mass the stretch of a bond to one of its atoms is too low, by up to about half where that atom is much the lighter. The layer is held still too, so the stretch of a heavy atom's bond to one of its light atoms can be several times too low. The layer's copies are spectators, and whatever the equation names is added to them. Every structure has that same count, which stay whole on the slab but are arranged anew, and its energy is taken against the layer alone, as its own search arranged it, which needn't be the lowest way. What is added can squeeze the spectators into the rest of a small cell, which can cost more than on a wide face at this coverage. Only a metal atom that is added, bare or in a complex, may bond to spectators, and not if one of its ligands is their like. Any other bond to one counts as another species, and so as another step. Whether such a layer would form, or last at a process's temperature, isn't tested here. Each reactant and product is at its lowest found, in a cell of its own with the whole layer. But Ru(dmpd)2* was sought by landing the free molecule, so a lower form may lie behind a barrier. A path may pass through such a form, and the values still count from the given one.", "the_layer_alone_in_rev-vdW-DF2": {"copies_by_their_bonds": {"N to 3 Ru": 8, "N to 4 Ru": 2}}, "search": "The learned potential PET-MAD began 18 scans and 40 guesses with the bonds half made, tried tops in 112 further arrangements of the spectators, and refined the lowest. DFT tried 2 of its lowest paths, and a lower one may exist. Moves between sites, of the spectators too, are taken to be faster than the step.", "known_errors": ["Against 15 barriers of small molecules on Ru, Rh, Ir and NiAl, derived from measurements (three are those of functionals that match molecular beams, one of them RPBE), the mean absolute error was 0.41 eV (46% of the mean size) in rev-vdW-DF2, 0.50 (55%) in r²SCAN+rVV10, 0.35 (39%) in optB88-vdW and 0.16 (18%) in RPBE. On average rev-vdW-DF2 put the 7 from the gas 0.56 eV (77%) too low, the 5 splittings on the surface 0.29 eV (31%) too low and the 3 recombinations 0.28 eV (22%) too high. In rev-vdW-DF2, 29 differences between them of over 0.2 eV (0.87 on average) were 58% off, and 86% had the right sign. So rev-vdW-DF2 missed our pass mark (0.2 eV and 25%, with differences under 50% off and 85% right in sign). RPBE met it. Trends between faces are barely tested. No measured case had a halogen, a precursor or a large ligand, or was on Mo or a silicide.", "In all 26 whole reactions that were checked against tabulated enthalpies (of metal halides, carbonyls and RuO₄), all four methods put the way from the gaseous precursor to the film too far uphill, by a mean 1.6 to 1.9 eV a molecule (47% to 57% of the mean size). Their spread doesn't show this error, and how it's shared among the steps is unknown.", "That check is of clean faces. Among spectators only two values were checked, water's binding among O on Ru and CO's barrier to burning among O on Rh (with 0.44 of a layer, against the measured 0.5), and the mean absolute error was 0.18 eV (20% of the mean size) in rev-vdW-DF2, 0.33 (37%) in r²SCAN+rVV10, 0.18 (21%) in optB88-vdW and 0.27 (30%) in RPBE. These are too few for a pass.", "A lower arrangement may exist. A fragment that is no step's reactant has seldom had such a start.", "Of 161 random states and tops on covered faces, a search twice as long from another seed found one lower by over 0.1 eV for 29 (18%), by 1.12 eV at most, and only a higher one for 25. It found one for 1 of the 2 that had none.", "In 14 random cases with no spin in the narrower cells, VASP's r²SCAN+rVV10 gave the saddles' heights over their two ends within 0.008 eV of this program's on average (1.0% of their mean size), and 0.04 eV at worst."], "outcome": "The top is a saddle that was converged on DFT's forces, with a negative curvature along its mode. DFT relaxations from its two sides gave the structures before and after it. Those could stop at 0.05 eV/Å, so either may be a shelf and no true minimum.", "top_above_the_reactants_eV": {"covered": {"rev-vdW-DF2": 0.51, "r²SCAN+rVV10": 0.46, "optB88-vdW": 0.58, "RPBE": 0.62, "range": "0.16 eV, 29% of their mean size (0.12 eV without RPBE)"}, "clean": {"rev-vdW-DF2": 0.75, "r²SCAN+rVV10": 0.79, "optB88-vdW": 0.78, "RPBE": 0.64}}, "top_above_the_free_molecule_eV": {"covered": {"rev-vdW-DF2": -1.24, "r²SCAN+rVV10": -1.74, "optB88-vdW": -1.14, "RPBE": 2.41, "range": "4.15 eV, 254% of their mean size (0.60 eV without RPBE)", "signs": "differ, but only by RPBE's"}, "clean": {"rev-vdW-DF2": -4.01, "r²SCAN+rVV10": -4.66, "optB88-vdW": -3.72, "RPBE": -0.67}}, "rise_of_the_top_from_the_clean_face_eV": {"rev-vdW-DF2": 2.78, "r²SCAN+rVV10": 2.92, "optB88-vdW": 2.58, "RPBE": 3.07, "range": "0.49 eV, 17% of their mean size (0.34 eV without RPBE)", "signs": "agree"}, "entrance": "PET-MAD pressed the molecule through the layer onto the slab and lifted it off in several ways, and DFT relaxed only the highest point of the lowest one or two, with the height of its centre held and springs that keep its bonds from stretching far, which can raise it. A point whose layer then moved by over 0.8 Å is passed over, so the easiest way in may be lower. It lay 3.9 Å from the slab, and at 0.52 eV against the free molecule in rev-vdW-DF2. It was still 1.5 Å above the layer there, so that energy probably comes from bending the molecule or rearranging the layer, which weren't told apart. It may be a real cost of getting ready to bind, or may be the search's.", "rates": {"about": "By transition-state theory, at kT/h over the highest in free energy of the top and the two sides, with no tunnelling, diffusion or count of equivalent paths. Where two fragments meet, a constant is per site, and is to be multiplied by both coverages. The adsorbate's atoms vibrate harmonically on a rigid slab, with imaginary modes and those under 50 cm⁻¹ raised to that, which understates the entropy of what is loosely bound. They leave out the layer's own vibrations and the entropy of its arrangements. The products apart have no energy here, so no rise to them is counted.", "°C": [200, 300, 400], "forward": {"rev-vdW-DF2_zero_point_change_to_the_top_eV": -0.09, "rev-vdW-DF2_prefactor_over_the_top_at_300_°C_per_s": "7.0e+12", "log10_rate_constant_per_s": {"rev-vdW-DF2": [8.4, 9.2, 9.8], "r²SCAN+rVV10": [8.9, 9.6, 10.1], "optB88-vdW": [7.6, 8.5, 9.2], "RPBE": [7.1, 8.2, 8.9], "range": [1.8, 1.4, 1.2], "range_without_RPBE": [1.3, 1.1, 0.9]}}, "from_the_gas": {"about": "Of an ideal gas that is trapped at every collision, and then either leaves or takes this step, on 15 sites a nm². It assumes a free way to where the path begins, which may be a ready hole in the layer, so the real chance may be orders of magnitude lower.", "collisions_per_site_and_s_at_10_Pa": [4700.0, 4300.0, 4000.0], "log10_chance_per_collision_if_the_way_in_is_free": {"rev-vdW-DF2": [0.0, 0.0, 0.0], "r²SCAN+rVV10": [0.0, 0.0, 0.0], "optB88-vdW": [0.0, 0.0, 0.0], "RPBE": [-29.8, -25.6, -22.6], "range": [29.8, 25.6, 22.6], "range_without_RPBE": [0.0, 0.0, 0.0]}}}, "in_rev-vdW-DF2": {"apart": {"Ru(dmpd)2*": "Ru to 5 Ru; C to 1 Ru (×5); H to 1 Ru; C to 2 Ru"}, "along_the_path": {"before": {"eV_against_the_top_on_the_structures_mesh": -0.2, "parting_C34–H37_Å": 1.13, "bonded": "Ru to 5 Ru; C to 1 Ru (×4); C to 2 Ru; H to 1 Ru"}, "top": {"eV_against_the_top_on_the_structures_mesh": 0.0, "parting_C34–H37_Å": 1.44, "bonded": "Ru to 5 Ru; C to 1 Ru (×4); C to 2 Ru; H to 1 Ru"}, "after": {"eV_against_the_top_on_the_structures_mesh": -0.61, "parting_C34–H37_Å": 2.43, "bonded": "Ru to 5 Ru; C to 1 Ru (×4); C to 2 Ru; H to 3 Ru"}}, "at_the_top": {"bonds_to_the_slab_Å": {"Ru1–Ru(s)": [2.84, 2.88, 2.95, 3.0, 3.01], "C12–Ru(s)": [2.15], "C13–Ru(s)": [2.29, 2.44], "C30–Ru(s)": [2.51], "C31–Ru(s)": [2.14], "C34–Ru(s)": [2.26], "H37–Ru(s)": [1.71]}, "own_bonds_Å": {"Ru1–C2": 2.22, "Ru1–C5": 2.19, "C2–C5": 1.43, "C5–C6": 1.51, "Ru1–C10": 2.25, "C5–C10": 1.44, "C10–C12": 1.46, "C12–C13": 1.46, "C12–C16": 1.51, "Ru1–C20": 2.31, "Ru1–C23": 2.17, "C20–C23": 1.41, "C23–C24": 1.51, "Ru1–C28": 2.2, "C23–C28": 1.44, "C28–C30": 1.48, "C30–C31": 1.43, "C30–C34": 1.47}, "bader_charge_e": -0.73, "bader_charges_e": {"Ru1": 0.39, "C2": -0.2, "C5": -0.07, "C6": 0.03, "C10": -0.09, "C12": -0.08, "C13": -0.23, "C16": 0.03, "C20": -0.18, "C23": -0.07, "C24": 0.04, "C28": -0.09, "C30": -0.05, "C31": -0.14, "C34": -0.13}, "work_function_eV": {"the_layer_alone": 3.76, "with_it": 3.31}, "wavenumbers_cm-1": "858i 64 74 83 87 96 103 124 132 167 186 196 204 216 227 241 255 263 274 284 304 311 329 345 352 389 398 408 431 436 440 474 484 529 538 557 577 643 680 683 701 709 788 797 811 848 853 858 869 874 898 916 922 956 959 981 986 994 997 1001 1021 1034 1052 1059 1110 1170 1204 1231 1271 1292 1298 1331 1333 1341 1351 1359 1385 1395 1406 1413 1416 1422 1428 1429 1434 1437 1441 1450 1459 1743 2876 2885 2918 2920 2921 2941 2949 2960 2967 2973 2974 2998 3007 3010 3013 3025 3037 3042 3062 3064 3066", "to_the_nearest_spectators_Å": ["H33–H(l) 1.84", "H4–H(l) 1.89", "H18–H(l) 2.26"], "structure_Å": "Ru1 0.00 0.00 1.24; C2 0.72 -2.04 1.73; H3 1.52 -2.38 1.07; H4 -0.06 -2.78 1.90; C5 0.93 -1.16 2.84; C6 0.45 -1.62 4.20; H7 0.24 -0.81 4.91; H8 1.27 -2.22 4.63; H9 -0.43 -2.28 4.14; C10 1.71 0.03 2.70; H11 1.56 0.77 3.49; C12 3.05 0.10 2.10; C13 3.76 -1.13 1.80; H14 4.85 -1.03 1.90; H15 3.37 -2.05 2.28; C16 3.88 1.28 2.56; H17 3.38 2.24 2.33; H18 4.86 1.28 2.07; H19 4.04 1.22 3.65; C20 -1.15 1.97 1.60; H21 -1.99 1.99 0.88; H22 -0.70 2.95 1.75; C23 -1.17 1.09 2.71; C24 -0.72 1.64 4.03; H25 -1.57 2.21 4.47; H26 0.11 2.36 3.91; H27 -0.43 0.89 4.77; C28 -1.78 -0.21 2.52; H29 -1.57 -0.92 3.32; C30 -3.14 -0.46 2.02; C31 -3.56 -1.82 1.98; H32 -2.91 -2.56 2.47; H33 -4.63 -2.03 2.15; C34 -4.12 0.64 2.07; H35 -3.78 1.44 2.74; H36 -5.14 0.33 2.36; H37 -4.21 1.71 1.12; Ru(s) 0.74 0.18 -1.67; Ru(s) -1.77 0.39 -1.00; Ru(s) -0.56 -1.96 -0.96; Ru(s) 1.35 2.13 -0.06; Ru(s) 2.67 -0.22 0.01; Ru(s) 3.98 -2.69 -0.08; Ru(s) -3.03 -1.81 -0.09; Ru(s) -4.31 0.60 -0.18; H(l) -5.84 -1.78 0.80; H(l) 0.35 -4.61 1.65; H(l) 5.80 2.90 0.80"}}, "notes": ["In RPBE the reactant lies above the free molecule at this structure, so barriers and rates from that state mean little there."], "doubts": ["Some of these results are doubtful; see the notes after them."], "notes_on_the_results": {"doubts": ["In rev-vdW-DF2 1 of 4 starts of Ru(dmpd)2* on the clean face didn't stay as they were. The lowest of those became Ru(CH3C(CH)CHC(CH2)CH3)(dmpd)* + H*, 0.27 eV below the given state, which may be short-lived."]}, "run_times": ["a search for a fragment's layers with the learned potential PET-MAD (170 atoms): 4,888 s on 16 vCPUs (AMD EPYC).", "anneals by molecular dynamics, and relaxations with a learned potential, and not DFT (120 atoms): 128 s on one shared H100.", "relaxations with a learned potential, and not DFT (120 atoms): 1 s on one shared H100.", "rev-vdW-DF2 relaxation of a slab in our DFT code, 5 runs (120 atoms): 234 to 548 s each on 16 vCPUs (AMD EPYC, Intel Xeon).", "rev-vdW-DF2 single point on a slab in our DFT code, with a search for lower electronic states, 4 runs (120 to 157 atoms): 63 to 966 s each on 16 vCPUs (AMD EPYC).", "a search for a fragment's poses with the learned potential PET-MAD (137 atoms): 2,494 s on 16 vCPUs (Intel Xeon).", "a search for a step's saddles with the learned potential PET-MAD, 2 runs (137 to 157 atoms): 2,160 to 2,326 s each on 16 vCPUs (Intel Xeon).", "a search for a fragment's poses among spectators with the learned potential PET-MAD (157 atoms): 1,703 s on 16 vCPUs (AMD EPYC).", "rev-vdW-DF2 search for a saddle and its ends in our DFT code, with the learned potential PET-MAD choosing the steps (157 atoms): 1,766 s on 16 vCPUs (AMD EPYC).", "r²SCAN+rVV10 single point on a slab in our DFT code, with a search for lower electronic states, 2 runs (120 to 157 atoms): 257 to 805 s each on 16 vCPUs (AMD EPYC, Intel Xeon).", "optB88-vdW single point on a slab in our DFT code, with a search for lower electronic states, 2 runs (120 to 157 atoms): 64 to 94 s each on 16 vCPUs (AMD EPYC).", "RPBE single point on a slab in our DFT code, with a search for lower electronic states, 2 runs (120 to 157 atoms): 59 to 158 s each on 16 vCPUs (AMD EPYC, Intel Xeon).", "rev-vdW-DF2 force constants of an adsorbate by finite differences in our DFT code, 7 runs (157 atoms): 1,193 to 5,206 s each on 16 vCPUs (AMD EPYC, Intel Xeon)."]}